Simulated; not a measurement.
{"formula": "BiSbTeSe2", "space_group": "R3m", "property": "relaxed structure and ground state", "method": {"name": "PBE+D3", "program": "dft", "in_general": "The crystal is relaxed with density functional theory in a plane-wave PAW code, using PBE+D3, with spin. That is PBE, a GGA functional, with the D3(BJ) correction for dispersion forces. DFT starts from a learned potential's guess (PET-MAD or PET-OMat) where that lies near the starting structure, and from the starting structure too where the guess goes far. A few collinear magnetic orders are tried wherever a moment survives, and the relaxation keeps the starting symmetry unless such an order lowers it. All this is at 0 K, for perfectly ordered crystals, without zero-point energy, spin–orbit coupling or a Hubbard U.", "caveats": ["Spin–orbit coupling, which is left out, may narrow or close this gap. In our tests on 266 insulators with bismuth, pooled over methods from PBE and r²SCAN to hybrids and G₀W₀, it took 0.45 eV off the gap in the median, and up to 1.7.", "The real crystal has Bi and Sb mixed on one site, and Te and Se on another. This is an ordered model of it, with one element in each plane."]}, "structure": {"cell": {"a": 4.166, "c": 28.92}, "sites": [["Bi", "3a", 0, 0, 0], ["Sb", "3a", 0, 0, 0.2054], ["Te", "3a", 0, 0, 0.8119], ["Se", "3a", 0, 0, 0.388], ["Se", "3a", 0, 0, 0.6021]], "relaxed_in": "PBE+D3", "starting_structure": "a calculated one, made by putting other elements into a structure from the Materials Project or the Crystallography Open Database and relaxing it with the learned potential PET-OMat", "before_relaxation": {"space_group": "R3m", "cell": {"a": 4.245, "c": 30.611}, "sites": [["Bi", "3a", 0, 0, 0], ["Sb", "3a", 0, 0, 0.2125], ["Te", "3a", 0, 0, 0.8232], ["Se", "3a", 0, 0, 0.3838], ["Se", "3a", 0, 0, 0.6046]]}}, "values": {"volume_Å3_per_atom": 28.98, "density_g_per_cm3": 7.06, "formation_energy_eV_per_atom": -0.298, "band_gap_eV": 0.34, "least_direct_gap_eV": 0.34, "magnetic_order": "none"}, "notes_on_the_results": {"notes": ["Relaxed BiSbTeSe₂: space group R3m, 5 atoms in the primitive cell, 28.98 Å³ per atom, 7.06 g/cm³", "Neighbours: Bi has 6 Se (3 at 2.88 and 3 at 3.05 Å) [BiSe₆ octahedron, angles 86 to 93°]. Sb has 3 Te at 2.97 Å and 3 Se at 3.02 Å [SbTe₃Se₃ octahedron]. Te has 3 Sb at 2.97 Å. Se1 has 3 Bi at 2.88 Å. Se2 has 3 Sb at 3.02 Å and 3 Bi at 3.05 Å.", "The strongest bonds, judged by their lengths, form layers, and the shortest contact between those is Te–Se at 3.56 Å.", "Formation energy: −0.298 eV per atom, from rhombohedral Bi (space group R-3m), rhombohedral Sb (space group R-3m), trigonal Te (space group P3_121) and trigonal Se (space group P3_121).", "Magnetism: no moments survive from a start with parallel spins.", "Band gap (PBE+D3): 0.34 eV, direct, at a point near k = (0.01, 0.01, 0). Spin–orbit coupling, which is left out, may narrow or close this gap. In our tests on 266 insulators with bismuth, pooled over methods from PBE and r²SCAN to hybrids and G₀W₀, it took 0.45 eV off the gap in the median, and up to 1.7. Here k is in the reciprocal axes of the conventional cell."]}, "run_times": {"this_calculation": ["PBE+D3 single point, 3 runs (5 atoms, 100 k-points): from 4 s (light settings) to 11 s (spin-polarised) on 4 vCPUs (AMD EPYC), summing to 20 s.", "PBE+D3 relaxation, 2 runs (5 atoms): 16 s (121 k-points, 8 steps) and 22 s (338 k-points, 6 steps) on 4 vCPUs (AMD EPYC).", "PBE+D3 single point with band energies, 3 runs (5 atoms, 200 k-points): from 8 s (bands at 22 k-points) to 13 s (bands at 104 k-points) on 4 vCPUs (AMD EPYC), summing to 30 s.", "s-dftd3, D3 dispersion energies at several volumes (5 atoms): 1 s on 4 vCPUs (Intel Xeon).", "Together these used 5.9 vCPU-minutes."]}}